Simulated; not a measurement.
{"formula": "Nb5O12F", "space_group": "Pmma", "property": "electric field gradients and quadrupole couplings", "method": {"name": "r²SCAN", "program": "dft", "known_error": "In our tests on 74 crystals, 83 quadrupole couplings of various elements lay typically 10% from the measured ones, and within 25% four times in five, though small ones can be far off."}, "notes": ["The gradients are for atoms at rest. Vzz is the tensor's principal value of largest size. A coupling is the size of eQVzz/h, for the isotope's tabulated quadrupole moment Q (Stone, IAEA, INDC(NDS)-0833, 2021). A site's number counts its element's sites in the structure's order.", "The remaining notes are on the crystal's structure and ground state.", "The gap in r²SCAN is typically 20 to 30% too narrow, by our tests."], "caution": "Some of these results are doubtful; see the notes after them.", "values": {"sites": {"Nb1": {"Vzz_1e21_V_per_m2": 17.0, "asymmetry": 0.62, "Vzz_axis": "along c", "isotope": "93Nb", "quadrupole_coupling_size_MHz": 132, "highest_NQR_line_MHz": 21.2}, "Nb2": {"Vzz_1e21_V_per_m2": 19.8, "asymmetry": 0.65, "Vzz_axis": "at 84° to its shortest bond (to O)", "isotope": "93Nb", "quadrupole_coupling_size_MHz": 153, "highest_NQR_line_MHz": 24.6}, "Nb3": {"Vzz_1e21_V_per_m2": 18.7, "asymmetry": 0.33, "Vzz_axis": "at 52° to its shortest bond (to O)", "isotope": "93Nb", "quadrupole_coupling_size_MHz": 144, "highest_NQR_line_MHz": 23.9}, "O1": {"Vzz_1e21_V_per_m2": -2.34, "asymmetry": 0.98, "isotope": "17O", "quadrupole_coupling_size_MHz": 1.45, "highest_NQR_line_MHz": 0.385}, "O2": {"Vzz_1e21_V_per_m2": 2.39, "asymmetry": 0.62, "isotope": "17O", "quadrupole_coupling_size_MHz": 1.48, "highest_NQR_line_MHz": 0.416}, "O3": {"Vzz_1e21_V_per_m2": -4.58, "asymmetry": 0.53, "isotope": "17O", "quadrupole_coupling_size_MHz": 2.83, "highest_NQR_line_MHz": 0.81}, "O4": {"Vzz_1e21_V_per_m2": -5.38, "asymmetry": 0.39, "isotope": "17O", "quadrupole_coupling_size_MHz": 3.33, "highest_NQR_line_MHz": 0.972}, "O5": {"Vzz_1e21_V_per_m2": -2.87, "asymmetry": 0.61, "isotope": "17O", "quadrupole_coupling_size_MHz": 1.78, "highest_NQR_line_MHz": 0.501}, "O6": {"Vzz_1e21_V_per_m2": -1.48, "asymmetry": 0.29, "isotope": "17O", "quadrupole_coupling_size_MHz": 0.913, "highest_NQR_line_MHz": 0.27}, "O7": {"Vzz_1e21_V_per_m2": -2.18, "asymmetry": 0.48, "isotope": "17O", "quadrupole_coupling_size_MHz": 1.35, "highest_NQR_line_MHz": 0.389}, "F": {"Vzz_1e21_V_per_m2": 11.4, "asymmetry": 0.49}}}, "structure": {"cell": {"a": 17.784, "b": 3.804, "c": 6.438}, "sites": [["Nb", "2e", 0.25, 0, 0.242], ["Nb", "4i", 0.0642, 0, 0.3102], ["Nb", "4i", 0.1433, 0, 0.7847], ["O", "2e", 0.25, 0, 0.8111], ["O", "2f", 0.25, 0.5, 0.1934], ["O", "4i", 0.0483, 0, 0.6191], ["O", "4i", 0.1459, 0, 0.0933], ["O", "4i", 0.1714, 0, 0.4632], ["O", "4j", 0.0583, 0.5, 0.2809], ["O", "4j", 0.1293, 0.5, 0.8003], ["F", "2a", 0, 0, 0]], "relaxed_in": "r²SCAN", "starting_structure": "a calculated one from the Materials Project"}, "ground_state": {"method": "r²SCAN", "program": "dft", "energy_above_hull_meV_per_atom": 24, "magnetic_order": "none"}, "notes_on_the_results": {"notes": ["By Löwdin's projections, Nb1's d orbitals hold 2.94 electrons, and dxy + dx²−y² − (dxz + dyz)/2 − dz² is +0.13, with z along the axis of Vzz; Nb2's d orbitals hold 2.93 electrons, and dxy + dx²−y² − (dxz + dyz)/2 − dz² is +0.14, with z along the axis of Vzz; Nb3's d orbitals hold 2.95 electrons, and dxy + dx²−y² − (dxz + dyz)/2 − dz² is +0.13, with z along the axis of Vzz. These counts move charge from anions to cations, so they compare only between sites with like neighbours, and to about 0.03 electron. A positive imbalance makes Vzz more positive, but uneven p orbitals, which aren't counted, often outweigh it.", "Where the asymmetry is near 1, Vzz's sign and axis say little."]}, "run_times": {"this_property": ["r²SCAN single point with electric field gradients (36 atoms, 100 k-points): 16 s on 16 vCPUs (AMD EPYC).", "r²SCAN single point (36 atoms, 100 k-points): 20 s on 16 vCPUs (AMD EPYC).", "Together these used 9.6 vCPU-minutes."]}}